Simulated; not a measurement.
{"formula": "RbK2PuI6", "space_group": "R3", "property": "magnetic ground state among collinear orders", "method": {"name": "r²SCAN+U (U = 1 eV on Pu)", "program": "dft", "known_error": "Our tests don't give its error for the magnetic order of a compound of Np or Pu, and it can choose the wrong order, or give one to a crystal that really has none."}, "notes": ["The moments are spins alone, and a site's is that within a sphere whose radius is about 0.4 of its atom's shortest bond.", "The values with spin–orbit coupling rest on a further run, with no atom moved and the spins started along c. All the others leave it out. A small change in an actinide's spin doesn't show that the coupling matters little.", "The moments on plutonium are the spins alone, without the orbital moment, which opposes the spin and is usually as large or larger. The real moments on plutonium, and their order, may be quite different, or they may vanish. With five 5f electrons plutonium's real moment is about 1 μB at most, and with six it is zero, so a larger spin here doesn't mean a larger real moment.", "With spin–orbit coupling a gap in r²SCAN+U is usually too narrow, so it needn't be nearer the real one than the gap without."], "caution": "Some of these results are doubtful; see the notes after them.", "values": {"magnetic_order": "ferromagnetic", "kind_of_order_is_decided_in_this_method": false, "net_moment_μB_per_formula_unit": 5.0, "magnetisation_T": 0.12, "site_moments_μB": {"Pu": 4.93}, "with_spin_orbit": {"sizes_of_spin_moments_μB": {"Pu": 4.76}, "net_spin_moment_μB_per_formula_unit": 4.86}, "without_it_on_the_same_k_points": {"sizes_of_spin_moments_μB": {"Pu": 4.93}, "net_spin_moment_μB_per_formula_unit": 5.0}}, "structure": {"cell": {"a": 8.735, "c": 22.991}, "sites": [["Rb", "3a", 0, 0, 0], ["K", "3a", 0, 0, 0.1972], ["K", "3a", 0, 0, 0.7106], ["Pu", "3a", 0, 0, 0.5109], ["I", "9b", 0.0517, 0.3524, 0.1028], ["I", "9b", 0.0537, 0.6698, 0.2618]], "relaxed_in": "r²SCAN+U (U = 1 eV on Pu)", "starting_structure": "a calculated one from the Alexandria database"}, "ground_state": {"method": "r²SCAN+U", "program": "dft", "energy_above_hull_meV_per_atom": 25}, "notes_on_the_results": {"notes": ["The magnetic order is undecided, since the lowest states are too close to rank with confidence. One of them has opposed spins and no net moment, and the values are for another. The spins lie 8.7 Å or more apart and hardly couple, so they would be paramagnetic at all but the lowest temperatures.", "This is the lowest state found from eight collinear starts. With the full k-points, and relaxed only where that promised a gain, the best other state, in which the share of Pu–Pu pairs that are opposed is all at 8.73 Å and all at 9.17 Å, lies within 0.1 meV per Pu of it.", "An order of the f orbitals shifts atoms by up to 0.02 Å, which is averaged out in the structure that is given.", "The electrons with a U may settle in several states, and this is the lowest that a search found in this cell. The orbitals with a U have less symmetry than the starting structure, and the atoms were free to follow. A run that starts from free atoms' orbitals, with high parallel spins, ends instead in another insulating state. That lies 4 meV per atom above the lowest state that a search of the orbitals finds, with both on a starting guess that a learned potential had relaxed and DFT hadn't."]}}